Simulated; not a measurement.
{"formula": "NiPd2F9", "space_group": "P321", "property": "relaxed structure and formation energy", "method": {"name": "r²SCAN+U (U = 2.4 eV on Ni)", "program": "dft", "known_error": "On oxides and halides with a U in our tests, it missed measured formation enthalpies by 0.03 eV per atom and volumes by 1% on average. Its competing phases and elements may have used any of our builds. Put on one zero, their energies agreed within 0.13 meV per atom in nine of ten, but about one magnetic run in fifty ended in another state."}, "notes": ["A learned potential took the relaxation's first steps, and DFT finished it. No distortion of lower symmetry was looked for, except any that an order of spins or orbitals brings, so the crystal may be unstable against one.", "The hull is built from a list of measured and predicted phases of these elements, in the same method. Most of those were relaxed by a learned potential and then loosely by DFT, which in a few left the potential's cell as it was.", "The energies of the metals with a U, and of O₂, F₂ and Cl₂, each have a shift that is fitted to measured formation enthalpies.", "In our tests on fluorides of Cr and Co, the method favoured the metal's higher valence by about 0.2 eV per metal atom, which bears on the energy above the hull.", "A label such as F1 counts that element's sites, in the structure's order.", "The formation energy is relative to Ni's fitted energy, fcc Pd (ferromagnetic in r²SCAN, unlike the real metal; the moments lower that metal by about 10 meV per Pd atom) and F₂'s fitted energy.", "Our list of phases has no other structure of this formula, so none was compared.", "r²SCAN+U can choose the wrong magnetic order, or give one to a crystal that really has none."], "caution": "Some of these results are doubtful; see the notes after them.", "values": {"formation_energy_eV_per_atom": -1.616, "energy_above_hull_meV_per_atom": 85, "band_gap_eV": 0.1, "gap_is_direct": false, "least_direct_gap_eV": 0.15, "density_g_per_cm3": 4.75, "volume_Å3_per_atom": 12.88, "magnetic_order": "ferrimagnetic", "kind_of_order_is_decided_in_this_method": true, "net_moment_μB_per_formula_unit": 1.0, "dimensions_of_bonding": 3, "is_polar": false, "nearest_neighbours_Å": {"Pd–F": 1.94, "Ni–F": 2.0}, "neighbours": {"Ni": "6 F at 2.00 Å [NiF₆ trigonal prism]", "Pd": "6 F (3 at 1.94 and 3 at 1.99 Å) [PdF₆ octahedron]", "F1": "2 Pd at 1.99 Å (139° apart)", "F2": "1 Pd at 1.94 Å and 1 Ni at 2.00 Å (Pd–F–Ni 144°)"}, "shortest_distances_of_other_pairs_Å": {"Pd–Pd": 3.72, "Ni–Pd": 3.75}, "lowest_mixture_of_other_formulas": [{"formula": "NiPdF6", "space_group": "R-3", "share_of_atoms": 0.667, "formation_energy_eV_per_atom": -1.802, "structure_is_by_analogy": true}, {"formula": "PdF3", "space_group": "R-3", "share_of_atoms": 0.333, "formation_energy_eV_per_atom": -1.499, "structure_is_from": "our own calculations"}], "energy_above_that_mixture_meV_per_atom": 85}, "structure": {"cell": {"a": 5.001, "c": 7.136}, "sites": [["Ni", "1a", 0, 0, 0], ["Pd", "2d", "1/3", "2/3", 0.3355], ["F", "3f", 0.6404, 0, 0.5], ["F", "6g", 0.0436, 0.3317, 0.1761]], "relaxed_in": "r²SCAN+U (U = 2.4 eV on Ni)", "before_relaxation": {"source": "a calculated one, made by putting other elements into a structure from the Materials Project or the Crystallography Open Database and relaxing it with the learned potential PET-OMat", "space_group": "P321", "cell": {"a": 5.174, "c": 7.156}, "sites": [["Ni", "1a", 0, 0, 0], ["Pd", "2d", "1/3", "2/3", 0.3359], ["F", "3f", 0.6288, 0, 0.5], ["F", "6g", 0.0618, 0.332, 0.1761]]}}, "notes_on_the_results": {"notes": ["Through its 6 F, Ni shares corners with 6 Pd. Through its 6 F, Pd shares corners with 3 Ni and 3 Pd (Pd–F–Pd 139°).", "A distortion to a lower symmetry strains the crystal by up to 1.4% and shifts atoms by up to 0.07 Å, which is averaged out in the structure that is given. Before that averaging, Ni has 6 F (2 at 1.97, 2 at 2.02 and 2 at 2.03 Å).", "Occupations of the d shells' natural orbitals, out of 1 for each spin, with U = 2.4 eV on Ni: Ni, majority 1.00, 0.99 × 2, 0.98 × 2 and minority 1.00, 0.98, 0.97, 0.11, 0.09.", "The electrons with a U may settle in several states, and this is the lowest that a search found in this cell.", "The band gap is indirect, from a point near k = (0.45, 0, 0.37) to a point near k = (0, 0.39, 0.39). At their nearest, the two edges' k-points lie 0.22 Å⁻¹ apart. Both edges of the gap belong to the minority spin. The least direct gap within one spin lies at L. Here k is in the reciprocal axes of the conventional cell.", "The crystal has moments on Pd, which has no U, and in our tests on such compounds so narrow a gap in r²SCAN+U was typically a seventh of HSE06's."]}, "run_times": {"relaxation_and_ground_state": ["r²SCAN+U single point, 19 runs: from 14 s (12 atoms, 72 k-points, spin-polarised) to 42 s (24 atoms, 18 k-points, spin-polarised, light settings) on 4 vCPUs (AMD EPYC), summing to 8.6 min.", "r²SCAN+U single point, 17 runs (spin-polarised): from 11 s (12 atoms, 384 k-points, light settings) to 2.2 min (24 atoms, 400 k-points) on 16 vCPUs (AMD EPYC), summing to 12 min.", "r²SCAN+U search for the lowest filling of the orbitals, 3 runs (spin-polarised, light settings): from 29 s (12 atoms, 18 k-points) to 51 s (24 atoms, 12 k-points) on 4 vCPUs (AMD EPYC), summing to 1.9 min.", "r²SCAN+U relaxation, 6 runs (spin-polarised): from 23 s (12 atoms, 288 k-points, 7 steps) to 3.7 min (24 atoms, 400 k-points, 7 steps) on 16 vCPUs (AMD EPYC), summing to 8.8 min.", "r²SCAN+U single point, 3 runs (12 atoms, spin-polarised, light settings): from 24 s (240 k-points) to 41 s (144 k-points) on 16 vCPUs (AMD EPYC), summing to 92 s.", "r²SCAN+U single point with band energies, 3 runs (12 atoms, 240 k-points, spin-polarised): from 14 s (bands at 11 k-points) to 37 s (bands at 221 k-points) on 16 vCPUs (AMD EPYC), summing to 73 s.", "Together these used 7.0 vCPU-hours."]}}